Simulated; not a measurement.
{"formula": "Rb2TlCdBr6", "space_group": "P2_1/c", "property": "Bader charges", "method": {"name": "r²SCAN+rVV10, with Bader's analysis of the density", "program": "our DFT code", "known_error": "In our tests on over 100 crystals, our DFT code's and VASP's mean charges of an element differed by 0.01 e in the median, and by about 0.3 e at most, in perchlorates, where our DFT code's match a calculation with all the electrons."}, "notes": ["A Bader charge is not an oxidation state: in a salt it's usually smaller, and in an alloy it also counts how the atoms share the space.", "Our own script averages the atoms' charges, and gives any maximum of the density on a bond between two like atoms of a non-metal or metalloid to those atoms.", "Electrons between the atoms, as in an electride, count as an atom's unless the density has a maximum there.", "The values leave out spin–orbit coupling."], "caution": "The crystal's structure or ground state is in some doubt; see the notes after the results.", "structure": {"cell": {"a": 7.622, "b": 7.979, "c": 13.458, "beta": 124.42}, "sites": [["Rb", "4e", 0.2744, 0.0715, 0.7511], ["Tl", "2a", 0, 0, 0], ["Cd", "2d", 0.5, 0, 0.5], ["Br", "4e", 0.1846, 0.0036, 0.2578], ["Br", "4e", 0.2411, 0.6908, 0.0369], ["Br", "4e", 0.3484, 0.2082, 0.0373]], "relaxed_in": "r²SCAN+rVV10", "starting_structure": "a calculated one from the Alexandria database"}, "values": {"mean_charges_e": {"Rb": 0.86, "Tl": 0.89, "Cd": 1.06, "Br": -0.61}, "mean_basin_volumes_Å3": {"Rb": 29.4, "Tl": 23.8, "Cd": 16.9, "Br": 39.3}}, "ground_state": {"method": "r²SCAN+rVV10", "program": "our DFT code", "energy_above_hull_meV_per_atom": 49, "magnetic_order": "none"}, "notes_on_the_results": {"notes": ["The remaining notes are on the crystal's structure and ground state.", "In our runs, under 1% of the halogen-rich crystals that began from a measured structure were metals without moments. So the real crystal may distort, split its valences or take moments, and have a gap, though HSE06 seldom opened one in such a metal's own structure."]}, "run_times": {"this_property": ["Our DFT code, r²SCAN+rVV10 single point with Bader charges (20 atoms, 140 k-points): 42 s on 16 vCPUs (Intel Xeon)."]}}